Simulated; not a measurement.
{"formula": "V5WRu4", "space_group": "P4/mmm", "property": "orbital make-up of the electronic states", "method": {"name": "r²SCAN, with Löwdin's projections of the states", "program": "our DFT code", "known_error": "In our tests on 61 crystals, our DFT code and VASP agreed within 0.05 eV on a centre and 1 point on a share nine times in ten, but another choice of orbitals often changes a share by 10 to 60% of itself, and typically moves a centre by 0.1 eV, or by 0.3 for an early metal's d and 0.7 for a metal's p."}, "notes": ["Our DFT code projects the states on free atoms' orbitals, made orthogonal by Löwdin's method, and our own script averages over energy, so counts and shares are approximate.", "A shell's centre is the mean energy of the middle 80% of its filled states, over all its element's atoms, and its marks are the means around their 10% and 90% points. Its count includes its share of the bonds, so a formally empty shell has one too.", "Energies are from the Fermi level, and states are counted down to −12 eV, or −17 for V 3d and W 5d. A shell may have gaps between its marks, so its centre is a mean and needn't be a level. Weight in a distant band can pull a mark far out, and the centre too.", "Densities of states are of both spins, and are converged to about 5%, except beside narrow peaks and in dips. Those at the Fermi level are averaged over about 0.1 eV, so beside a steep edge they take in its tail.", "The rest of the states lies in shells that aren't named, such as most elements' outer s, or in no orbital, as between the atoms. Most metals' empty p shells aren't projected on, so their neighbours' counts and shares take in part of that weight.", "These states are calculated without spin–orbit coupling, which would split W 5d.", "The remaining notes are on the crystal's structure and ground state.", "r²SCAN can give a metal moments that are too large, or that the real one lacks, and can choose the wrong order."], "structure": {"cell": {"a": 3.007, "c": 15.057}, "sites": [["V", "1a", 0, 0, 0], ["V", "2g", 0, 0, 0.1986], ["V", "2g", 0, 0, 0.3991], ["W", "1d", 0.5, 0.5, 0.5], ["Ru", "2h", 0.5, 0.5, 0.0986], ["Ru", "2h", 0.5, 0.5, 0.2976]], "relaxed_in": "r²SCAN", "starting_structure": "a calculated one from the Alexandria database"}, "values": {"filled_shells": {"V 3d": {"electrons_per_atom": 3.8, "centre_eV": -2.61, "lower_mark_eV": -4.8, "upper_mark_eV": -0.4}, "W 5d": {"electrons_per_atom": 5.1, "centre_eV": -2.77, "lower_mark_eV": -4.8, "upper_mark_eV": -0.9}, "Ru 4d": {"electrons_per_atom": 7.3, "centre_eV": -3.52, "lower_mark_eV": -5.1, "upper_mark_eV": -1.7}}, "states_at_the_fermi_level_per_eV_per_atom": 0.87, "mean_states_per_eV_per_atom_in_ranges_from_the_fermi_level": {"−1.5 to 0 eV": 0.61, "−0.3 to 0 eV": 0.75, "0 to 0.3 eV": 1.02, "0 to 1.5 eV": 1.62}, "shares_at_the_fermi_level_percent": {"V 3d": 68, "Ru 4d": 24, "W 5d": 3, "the rest": 6}, "states_at_the_fermi_level_per_eV_per_atom_of_its_element": {"V 3d": 1.18, "W 5d": 0.22, "Ru 4d": 0.52}}, "ground_state": {"method": "r²SCAN", "program": "our DFT code", "energy_above_hull_meV_per_atom": 26, "magnetic_order": "ferromagnetic"}, "notes_on_the_results": {"notes": ["Within 1.5 eV of the Fermi level the density of states, per eV and atom and averaged over about 0.1 eV, is highest (2.21) at +0.80 eV. Within 1.5 eV of the Fermi level it is lowest (0.45) at −0.90 eV."]}, "run_times": {"this_property": ["Our DFT code, r²SCAN single point with density of states (10 atoms, 432 k-points, 2,420-point k-mesh for the density of states, spin-polarised): 46 s on 16 vCPUs (AMD EPYC)."]}}